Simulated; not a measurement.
{"formula": "Sc2Co17C2", "space_group": "C2/m", "property": "plasma frequency and Fermi velocity", "method": {"name": "r²SCAN", "program": "The DFT code and BoltzTraP2 26.3.1", "known_error": "In our tests on 28 metals, its plasma frequencies missed the measured ones by 13% in the median and were mostly too high, most of all in the magnets Fe and FeSn, at 1.7 and 2.6 times the measured."}, "notes": ["BoltzTraP2 interpolated the bands from 5356 irreducible k-points. The sums over the Fermi surface are at 300 K, without spin–orbit coupling. The plasma frequency is Drude's, unscreened. All electrons are taken to have one mean free path λ, which isn't calculated. Correlations that make electrons heavier are left out.", "These are the figures of the magnetic order that is given, and can change much with that order.", "The remaining notes are on the crystal's structure and ground state.", "r²SCAN puts the magnetic metals Cr, Fe and Co too low in energy beside many of their compounds, so one that has been made can seem unstable, most of all where that element is among its competing phases.", "r²SCAN can give a metal moments that are too large, or that the real one lacks, and can choose the wrong order."], "structure": {"cell": {"a": 9.409, "b": 8.156, "c": 6.384, "beta": 99.78}, "sites": [["Sc", "4i", 0.3407, 0, 0.1518], ["Co", "2a", 0, 0, 0], ["Co", "4f", 0.25, 0.25, 0.5], ["Co", "4h", 0, 0.3108, 0.5], ["Co", "4i", 0.0975, 0, 0.4064], ["Co", "4i", 0.3447, 0, 0.6452], ["Co", "8j", 0.0999, 0.2501, 0.1554], ["Co", "8j", 0.1349, 0.1451, 0.7739], ["C", "4e", 0.25, 0.25, 0]], "relaxed_in": "r²SCAN", "starting_structure": "a guess, made by putting other elements into a known structure and scaling its cell"}, "values": {"plasma_frequency_eV": 2.66, "rms_fermi_velocity_1e5_m_per_s": 1.89, "resistivity_times_mean_free_path_1e-16_ohm_m2": 16.6, "lowest_plasma_frequency_eV": 2.45, "highest_plasma_frequency_eV": 2.96, "resistivity_times_mean_free_path_along_best_axis_1e-16_ohm_m2": 14.0, "resistivity_times_mean_free_path_along_worst_axis_1e-16_ohm_m2": 18.4, "spin_polarisation_of_current_percent": 47}, "ground_state": {"method": "r²SCAN", "program": "dft", "energy_above_hull_meV_per_atom": 106, "magnetic_order": "ferromagnetic"}, "notes_on_the_results": {"notes": ["The plasma frequency is 2.96 eV at 19° from [10−1], 2.55 along b and 2.45 at 3° from [101], with a root mean square of 2.66.", "The resistivity times λ is 14.0 × 10⁻¹⁶ Ω m² at 16° from [10−1], 18.1 along b and 18.4 at 6° from [101], with a harmonic mean of 16.6.", "The mean plasma frequency is 2.28 eV for the majority spin and 1.37 eV for the minority spin, which add in squares. In these sums the two spins have 0.20 and 0.67 states per eV and atom, with root-mean-square velocities of 3.37 and 1.12 × 10⁵ m/s. With one relaxation time, the current's spin polarisation is 47%, in favour of the majority spin."]}, "run_times": {"this_property": ["r²SCAN single point with band energies, 47 runs (21 atoms, 384 k-points, spin-polarised): from 86 s (bands at 223 k-points) to 3.8 min (bands at 218 k-points) on 16 vCPUs (Intel Xeon), summing to 1.9 h.", "BoltzTraP2, band interpolation and Boltzmann transport, 4 runs (21 atoms): from 6 s (25 bands, 93 irreducible k-points) to 20 s (26 bands, 1,739 irreducible k-points) on 4 vCPUs (AMD EPYC), summing to 40 s.", "BoltzTraP2, band interpolation and Boltzmann transport (21 atoms, 26 bands, 5,356 irreducible k-points): 78 s on 32 vCPUs (Intel Xeon).", "Together these used 31 vCPU-hours."]}}